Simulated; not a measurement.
{"formula": "LaMgAg4In2", "space_group": "R-3m", "property": "electric field gradients and quadrupole couplings", "method": {"name": "r²SCAN", "program": "dft", "known_error": "In our tests on 74 crystals, 83 quadrupole couplings of various elements lay typically 10% from the measured ones, and within 25% four times in five, though small ones can be far off."}, "notes": ["The gradients are for atoms at rest. Vzz is the tensor's principal value of largest size. A coupling is the size of eQVzz/h, for the isotope's tabulated quadrupole moment Q (Stone, IAEA, INDC(NDS)-0833, 2021). A site's number counts its element's sites in the structure's order.", "Spin–orbit coupling is left out, which can move the gradients at and beside In. In our tests it moved some heavy elements' by next to nothing, and Bi's in Bi₂Se₃ by over half."], "caution": "Some of these results are doubtful; see the notes after them.", "structure": {"cell": {"a": 4.715, "c": 27.019}, "sites": [["La", "3a", 0, 0, 0], ["Mg", "3b", 0, 0, 0.5], ["Ag", "6c", 0, 0, 0.1348], ["Ag", "6c", 0, 0, 0.3988], ["In", "6c", 0, 0, 0.246]], "relaxed_in": "r²SCAN", "starting_structure": "a calculated one from the Alexandria database"}, "values": {"sites": {"La": {"Vzz_1e21_V_per_m2": -0.85, "asymmetry": 0.0, "isotope": "139La", "quadrupole_coupling_size_MHz": 4.23, "highest_NQR_line_MHz": 0.906}, "Mg": {"Vzz_1e21_V_per_m2": 0.44, "asymmetry": 0.0, "isotope": "25Mg", "quadrupole_coupling_size_MHz": 2.1, "highest_NQR_line_MHz": 0.63}, "Ag1": {"Vzz_1e21_V_per_m2": -1.77, "asymmetry": 0.0}, "Ag2": {"Vzz_1e21_V_per_m2": 6.8, "asymmetry": 0.0}, "In": {"Vzz_1e21_V_per_m2": 2.15, "asymmetry": 0.0, "Vzz_axis": "along c (towards a neighbouring Ag)", "isotope": "115In", "quadrupole_coupling_size_MHz": 40.1, "highest_NQR_line_MHz": 6.69}}}, "ground_state": {"method": "r²SCAN", "program": "dft", "energy_above_hull_meV_per_atom": 63, "magnetic_order": "none"}, "notes_on_the_results": {"notes": ["By Löwdin's projections, In's p orbital along the axis of Vzz holds 1.00 electrons, and the two across it 0.95 each on average. These counts move charge from anions to cations, so they compare only between sites with like neighbours, and to about 0.03 electron. In our tests an imbalance of under 0.2 electron followed the gradient poorly.", "At La, Mg, Ag1 and Ag2, a coarser mesh of k-points may change the gradient by up to a quarter, or by 0.04 × 10²¹ V/m² where it is small."]}, "run_times": {"this_property": ["r²SCAN single point with electric field gradients, 2 runs (8 atoms): 10 s (1,323 k-points) and 16 s (2,700 k-points) on 16 vCPUs (AMD EPYC).", "r²SCAN single point (8 atoms, 578 k-points): 21 s on 4 vCPUs (AMD EPYC).", "Together these used 8.3 vCPU-minutes."]}}